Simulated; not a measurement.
{"material": "amorphous In₇₉Zn₁₁Al₁₀ oxide", "nominal_atomic_percent": {"Al": 4.09, "In": 32.31, "O": 59.1, "Zn": 4.5}, "how_its_cells_were_made": "The learned potential PET-MAD-S 1.6 cooled 6 melts of about 99 atoms (starting temperature 3100 to 3600 K) at 69 to 230 K/ps, with its pressure corrected to DFT's, to 45% of their starting temperature, and then to 300 K in a few ps. VASP, in r²SCAN+rVV10 without spin, then relaxed each glass's atoms and volume at 0 K. Springs kept the hot anions from pairing. So fast a quench leaves more disorder than a real glass has, and the composition may really crystallise or unmix.", "cell": "Number 4 of 6. One cell's values scatter about the glass's.", "atoms_in_the_cell": {"Al": 4, "In": 32, "O": 59, "Zn": 5}, "structure": {"method": "A learned potential's quench, last relaxed in r²SCAN+rVV10 by our DFT code.", "cubic_cell_side_angstrom": 10.914, "positions_angstrom": {"Al": [[1.38, 6.61, 5.68], [5.78, 1.27, 5.58], [5.77, 10.18, 2.8], [4.91, 1.0, 0.52]], "In": [[1.19, 3.6, 3.78], [4.5, 6.53, 6.71], [9.7, 10.15, 9.54], [7.51, 9.07, 6.98], [6.73, 0.78, 8.69], [3.18, 0.96, 3.15], [10.86, 1.23, 1.33], [9.41, 2.83, 9.53], [3.27, 8.83, 0.86], [1.07, 3.8, 7.35], [1.8, 9.08, 8.26], [3.62, 3.69, 1.16], [1.95, 1.09, 9.82], [5.47, 4.08, 3.8], [8.44, 3.35, 4.66], [0.98, 9.29, 3.7], [2.73, 6.01, 9.39], [0.35, 4.54, 0.37], [10.39, 0.95, 6.49], [6.77, 7.57, 4.25], [3.42, 6.59, 3.53], [7.58, 2.09, 1.45], [4.64, 9.37, 9.04], [4.17, 9.36, 5.28], [4.35, 3.44, 7.62], [9.58, 6.2, 4.62], [2.54, 0.93, 6.54], [6.3, 4.23, 9.85], [8.39, 5.23, 1.64], [7.35, 7.69, 10.09], [10.35, 6.6, 8.28], [0.15, 7.95, 0.57]], "O": [[8.54, 8.01, 5.5], [5.08, 0.34, 9.84], [8.1, 5.14, 5.63], [1.2, 1.62, 2.88], [6.73, 9.32, 8.88], [9.09, 3.42, 0.7], [3.24, 1.73, 0.5], [6.07, 2.7, 8.45], [10.27, 2.65, 7.7], [5.77, 2.75, 0.47], [10.08, 4.31, 3.65], [9.06, 0.78, 2.19], [10.04, 6.15, 0.68], [3.59, 10.07, 7.22], [5.14, 8.15, 10.9], [2.56, 2.42, 8.3], [5.09, 8.54, 3.37], [7.47, 9.66, 3.33], [0.09, 5.5, 6.47], [2.5, 10.55, 4.65], [1.03, 0.12, 7.82], [6.45, 2.79, 5.1], [4.26, 1.98, 6.13], [6.57, 0.17, 6.7], [0.31, 7.45, 4.49], [5.77, 8.21, 6.14], [5.19, 0.21, 4.26], [8.44, 0.99, 9.85], [1.74, 4.37, 1.81], [6.33, 0.44, 1.55], [4.11, 10.55, 1.78], [2.75, 9.9, 9.99], [3.0, 7.54, 5.48], [10.67, 9.33, 2.04], [0.74, 5.16, 9.22], [2.4, 8.19, 2.62], [8.27, 4.47, 9.06], [2.1, 7.16, 0.12], [4.54, 5.4, 2.2], [6.91, 5.91, 0.2], [5.22, 5.92, 4.74], [3.56, 7.62, 8.37], [9.32, 10.12, 7.48], [5.7, 5.29, 7.9], [0.78, 7.83, 6.99], [0.44, 2.57, 10.58], [0.35, 10.86, 10.7], [2.94, 5.04, 7.4], [2.09, 5.3, 4.59], [3.87, 2.89, 3.15], [7.32, 3.76, 2.78], [8.77, 8.88, 0.09], [4.19, 4.88, 10.37], [8.2, 6.71, 3.05], [8.34, 7.15, 8.26], [1.2, 2.41, 5.67], [0.04, 8.34, 9.42], [8.85, 1.46, 5.24], [10.54, 10.33, 4.92]], "Zn": [[5.04, 6.37, 0.67], [7.64, 5.32, 7.43], [8.7, 9.63, 1.83], [8.82, 10.9, 4.06], [10.25, 8.82, 6.09]]}}, "density": {"method": "The volume that VASP's r²SCAN+rVV10 gave after the learned potential's quench.", "known_error": "It was 4% from the measured density (root mean square) in 45 oxide glasses and dense films.", "g_per_cm3": 6.45}, "thermal_conductivity": {"method": "Calculated by the harmonic theory of Allen and Feldman, in r²SCAN+rVV10 without spin, by our plane-wave PAW DFT code. That relaxed the cell's atoms again at its volume, to 0.003 eV/Å, and found its force constants by perturbation theory, at 500 eV and Γ. They were interpolated to 4×4×4 wavevectors, with the long-ranged forces of the Born charges. A mode's diffusivity sums its couplings to the others by the heat flux, and we gave that sum's delta function a Gaussian's standard deviation of 1 meV, which is four spacings of the lower half of the modes. The modes have Bose–Einstein statistics, and the structure is frozen at every temperature. Anharmonicity, the long free paths of sound waves, any electrons' heat and a film's interfaces are left out.", "known_error": "It usually reads low, and it failed its check on films. For about 55 bulk oxide glasses at room temperature, it gave a median 0.8 of the measured value, and 0.65 to 1.1 for eight in ten. About a quarter of those were measured as diffusivities, which we multiplied by our own heat capacities. For 19 oxide and nitride films the median was 0.8 too, but that range was 0.5 to 1.6, and it predicted the changes between one laboratory's films no better than assuming none. In–Zn and In–Ga–Zn oxides read 0.45 to 0.75, and no oxide of Hf or Zr could be checked. Other temperatures are nearly unchecked, and the cold values can be much lower still, as Si₃N₄'s was at 100 K.", "at_300_k_w_per_m_k": 0.75, "along_x_y_and_z_at_300_k_w_per_m_k": [0.759, 0.763, 0.727], "by_temperature_w_per_m_k": {"100 K": 0.424, "150 K": 0.554, "200 K": 0.645, "250 K": 0.707, "300 K": 0.75, "400 K": 0.802, "500 K": 0.829, "600 K": 0.846}}, "dielectric_response": {"method": "Perturbation theory in r²SCAN+rVV10 by our DFT code, on a shifted 2×2×2 mesh, with the ions' part from the harmonic modes at Γ. One soft mode can dominate that part in a cell.", "known_error": "These weren't themselves checked against measurements. In 356 oxide cells both constants were a median 2% above those of a method in VASP, whose static constant erred by about 25% against measured oxides. That one was 1.6 to 1.8 times too high for five of nine films with much La or Zr, and only 0.4 to 0.6 of the four highest measured constants, those of Nb₂O₅, SrTa₂O₆, LaLuO₃ and a bismuth borate.", "electronic_dielectric_constant": 4.35, "static_dielectric_constant": 17.2, "mean_born_charges_e": {"Al": 2.89, "In": 3.24, "O": -2.13, "Zn": 2.09}}, "notes_on_the_results": {"remarks": ["1 of the 6 melts showed Bragg peaks at first, and ended amorphous only when cooled again, faster."]}, "run_times": ["r²SCAN+rVV10 relaxation, perturbation theory with a field and Allen–Feldman sums in our DFT code (100 atoms): 594 s on 16 vCPUs (AMD EPYC)."]}